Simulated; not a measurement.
{"formula": "Cs5NbS4F2", "space_group": "Amm2", "property": "spin–orbit splittings at the band edges", "method": {"name": "r²SCAN with spin–orbit coupling", "program": "dft", "known_error": "In our tests on 11 semiconductors with no atom heavier than tellurium, r²SCAN's split-off energies were typically 5% under the measured ones (in Carrier and Wei, arXiv:cond-mat/0403409), while its gaps are usually too narrow, and its spin splittings have had only one test against measurement (Sakano et al., arXiv:1205.3005)."}, "notes": ["The bands, and so the gap, were made self-consistent with spin–orbit coupling, with no atom moved.", "Coordinates of k are in the reciprocal axes of the conventional cell.", "The remaining notes are on the crystal's structure and ground state.", "The gap in r²SCAN+rVV10 is typically 20 to 30% too narrow, by our tests."], "values": {"r²SCAN_gap_without_the_coupling_eV": 3.11, "r²SCAN_gap_with_the_coupling_eV": 3.11, "valence_top_at": "zone-boundary point k = (0, 1, 0)", "conduction_bottom_at": "near k = (0.5, 0.96, 0)", "valence_spin_splitting_meV": 0, "valence_spin_splitting_coefficient_α_eV_Å": "under 0.05", "conduction_spin_splitting_meV": 1, "conduction_spin_splitting_coefficient_α_eV_Å": "under 0.05"}, "structure": {"cell": {"a": 8.964, "b": 12.345, "c": 7.742}, "sites": [["Cs", "2a", 0, 0, 0], ["Cs", "8f", 0.2286, 0.1982, 0.3983], ["Nb", "2b", 0.5, 0, 0.8957], ["S", "4c", 0.291, 0, 0.726], ["S", "4e", 0.5, 0.1465, 0.0741], ["F", "4d", 0, 0.2121, 0.1341]], "relaxed_in": "r²SCAN+rVV10", "starting_structure": "a calculated one from the Alexandria database"}, "ground_state": {"method": "r²SCAN+rVV10", "program": "dft", "energy_above_hull_meV_per_atom": 72, "magnetic_order": "none"}, "notes_on_the_results": {"notes": ["Without the coupling, the valence edge at the zone-boundary point k = (0, 1, 0) has three levels within 168 meV. With it, the second pair of levels there lies 89 meV lower than the first, and the third 172 meV lower. The closest fit to one threefold level has a split-off energy of 32 meV. That doesn't count as a value, since unrelated levels can fit so small an energy by chance.", "Without the coupling, the conduction edge isn't a threefold level that lies clear of the other bands, so it gets no split-off energy.", "Spins at the valence edge: the band's two branches lie within 1 meV of each other. Near the zone-boundary point k = (0, 1, 0) they have no splitting that is linear in k, or one with a coefficient under 0.05 eV Å. The fit gives about 0.016, which is too small to be resolved here.", "Spins at the conduction edge: the band's two branches lie within 1 meV of each other. Near the zone-boundary point k = (0.5, 1, 0) they have no splitting that is linear in k, or one with a coefficient under 0.05 eV Å. The fit gives about 0.019, which is too small to be resolved here."]}, "run_times": {"this_property": ["r²SCAN single point, 2 runs (12 atoms): 18 s (36 k-points) and 35 s (96 k-points) on 4 vCPUs (Intel Xeon).", "r²SCAN single point with band energies (12 atoms, 36 k-points, bands at 55 k-points): 16 s on 16 vCPUs (Intel Xeon).", "r²SCAN single point with band energies (12 atoms, 36 k-points, bands at 26 k-points): 38 s on 4 vCPUs (Intel Xeon).", "r²SCAN+SOC single point with band energies (12 atoms, 36 k-points, with a search for the band edges over many further k-points): 53 s on 16 vCPUs (Intel Xeon).", "Together these used 24 vCPU-minutes."]}}